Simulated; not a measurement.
{"formula": "YbMn2", "space_group": "Ama2", "property": "magnetic ground state among collinear orders", "method": {"name": "r²SCAN", "program": "dft", "known_error": "On metals of V to Ni other than oxides and halides in our tests, it told rightly whether a magnet has a net moment or is an antiferromagnet in 82 of 96, made strong magnets' net moments 14% too large on average, and gave moments to 13 of 22 that have no magnetic order. Its competing phases and elements may have used any of our builds. Put on one zero, their energies agreed within 0.13 meV per atom in nine of ten, but about one magnetic run in fifty ended in another state."}, "notes": ["The moments are spins alone, and a site's is that within a sphere whose radius is about 0.4 of its atom's shortest bond.", "A label such as Mn1 counts that element's sites, in the structure's order.", "The values with spin–orbit coupling rest on a further run, with no atom moved and the spins started along c. All the others leave it out.", "r²SCAN binds trivalent Yb too weakly, by about 0.6 eV for each Yb atom beyond its usual error, and divalent YbCl₂ by 0.4, in our tests against measurement. It also puts Yb's filled 4f levels too high, which narrows the gap of a compound of divalent Yb or closes it.", "Plain r²SCAN's moments in the antiferromagnetic metals that we tested were about right where the measured ones are large, but 1 to 2 μB too high where those are about 2 μB or less. Plain r²SCAN also gives moments, small or large, to many metals that have no magnetic order.", "r²SCAN's large moments on Mn made several metals' volumes over 5% too large in our tests."], "caution": "Some of these results are doubtful; see the notes after them.", "structure": {"cell": {"a": 9.012, "b": 9.665, "c": 5.557}, "sites": [["Yb", "8c", 0.0627, 0.1661, 0], ["Mn", "4a", 0, 0, 0.4752], ["Mn", "4b", 0.25, 0.1608, 0.5185], ["Mn", "4b", 0.25, 0.4098, 0.7458], ["Mn", "4b", 0.25, 0.4189, 0.2537]], "relaxed_in": "r²SCAN", "starting_structure": "a calculated one from the Materials Project"}, "values": {"magnetic_order": "antiferromagnetic", "kind_of_order_is_decided_in_this_method": true, "net_moment_μB_per_formula_unit": 0.0, "site_moments_μB": {"Mn1": [3.95, -3.95], "Mn2": [3.94, -3.94], "Mn4": [3.96, -3.96], "Mn3": [3.97, -3.97]}, "with_spin_orbit": {"sizes_of_spin_moments_μB": {"Mn": 3.95}}, "without_it_on_the_same_k_points": {"sizes_of_spin_moments_μB": {"Mn": 3.96}}, "list_of_orders": [{"order": "spins opposed in 2/3 of the Mn–Mn pairs at 2.74 Å, all at 2.76 Å and none at 4.76 Å", "energy_meV_per_magnetic_atom": -247}, {"order": "the ground state's order (spins opposed in 2/3 of the Mn–Mn pairs at 2.74 Å, 2/3 at 2.76 Å and 1/3 at 4.76 Å)", "energy_meV_per_magnetic_atom": -244}, {"order": "spins opposed in 2/3 of the Mn–Mn pairs at 2.74 Å, 2/3 at 2.76 Å and 2/3 at 4.76 Å", "energy_meV_per_magnetic_atom": -212}, {"order": "spins opposed in 2/3 of the Mn–Mn pairs at 2.74 Å, half at 2.76 Å and 1/3 at 4.76 Å", "energy_meV_per_magnetic_atom": -188}, {"order": "parallel spins", "energy_meV_per_magnetic_atom": 0}]}, "ground_state": {"method": "r²SCAN", "program": "dft", "energy_above_hull_meV_per_atom": 0}, "notes_on_the_results": {"notes": ["By their coarse meshes of k-points, the list's energies can be several meV off.", "The crystal's relaxation began in space group P6_3/mmc with 12 atoms in the primitive cell, and didn't keep that symmetry.", "Spins are opposed in all of the Mn2–Mn4 pairs at 2.68 Å and in all of the Mn2–Mn3 pairs at 2.72 Å.", "This is the lowest state found from 35 collinear starts. The list's distances and energies, per Mn, are from rougher runs with fewer k-points, on one structure from earlier in the search, far from the final one. With the two compared states relaxed and with the full k-points, this state lies 243 meV per Mn below parallel spins. The order that is lowest in the list ends 15.5 meV per Mn above this one. The list leaves out further states, from −159 up.", "By our own fit to the orders' energies, the couplings compete. So a non-collinear order, which this search leaves out, may be lower.", "Spin–orbit coupling takes the ground state's density of states at the Fermi level from 1.07 to 1.67 per eV per atom. So large a change may come from a sharp peak, and is then unreliable."]}}